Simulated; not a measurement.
{"step": "CHCO* → CHC* + O*", "face": "Ir(111)", "about": "Part of a network of reactions for the thermal atomic layer deposition of Ir on itself. The slab was cut from the crystal at rev-vdW-DF2's lattice (a = 3.859 Å), and is 11.1 Å thick, with its lowest 67% of atoms held. In rev-vdW-DF2's tests of this slab with Cl, CO and an adatom, a finer k-mesh than the energies' moved an energy of adsorption by up to 0.02 eV (1.0%), a wider cell (where the site was the same) by 0.05 eV (2.3%), and more held layers by 0.06 eV (2.9%), where the percentages are of those energies' mean size.", "method": "Plane-wave PAW DFT in our DFT code. rev-vdW-DF2 made the structures and vibrations, from starts that learned potentials proposed, and r²SCAN+rVV10, optB88-vdW and RPBE are single points on those structures. optB88-vdW is close kin to rev-vdW-DF2, so their agreement shows little, and RPBE has no dispersion, so it binds large fragments too weakly. A star marks what is adsorbed. Each fragment is alone in its cell on a clean face, where a film that grows is crowded and rough. Energies are electronic, with no zero-point energy unless they say so. The slab is Ir96, with its lowest 64 atoms held, in a cell of 1.03 nm² by 27.5 Å, with a dipole correction. Its k-mesh is 2×2 shifted for structures and 3×3 shifted for energies, which are extrapolated from a Gaussian smearing of 0.2 eV. Each energy had a search for lower electronic states. rev-vdW-DF2's also tested for a magnet, and the other methods have spin only where it found one. Wavenumbers are with the slab held still, so by the reduced mass the stretch of a bond to one of its atoms is too low, by up to about half where that atom is much the lighter. Reactants and products are each at their lowest found, and apart, from runs that aren't among those timed here. Atoms count as bonded within 1.22 times the sum of their covalent radii plus 0.1 Å, and hollows of different stacking aren't told apart.", "search": "The learned potential PET-MAD began 18 scans and 40 guesses with the bonds half made, and refined the lowest, which it also tried at 24 other places. DFT tried 2 of the lowest paths, and a lower one may exist. Moves between sites and conformers are taken to be faster than the step. One calculator jumped between all these structures, which is the likely cause of any warning on its trajectory's energy.", "known_errors": ["Against 15 barriers of small molecules on Ru, Rh, Ir and NiAl, derived from measurements (three are those of functionals that match molecular beams, one of them RPBE), the mean absolute error was 0.41 eV (46% of the mean size) in rev-vdW-DF2, 0.50 (55%) in r²SCAN+rVV10, 0.35 (39%) in optB88-vdW and 0.16 (18%) in RPBE. On average rev-vdW-DF2 put the 7 from the gas 0.56 eV (77%) too low, the 5 splittings on the surface 0.29 eV (31%) too low and the 3 recombinations 0.28 eV (22%) too high. In rev-vdW-DF2, 29 differences between them of over 0.2 eV (0.87 on average) were 58% off, and 86% had the right sign. So rev-vdW-DF2 missed our pass mark (0.2 eV and 25%, with differences under 50% off and 85% right in sign). RPBE met it. Trends between faces are barely tested. No measured case had a halogen, a precursor or a large ligand, or was on Mo or a silicide.", "A random 162 steps were searched again on PET-MAD alone, about three times as hard and from another seed. In rev-vdW-DF2 its top was over 0.1 eV lower (about 14% of a typical barrier) in 24, and that much higher in 11. Only 10 of the lower ones were converged saddles that lead to the products, and those were at most 0.5 eV lower.", "As a test of the program alone, VASP made r²SCAN+rVV10 single points on the same structures for 1099 steps of smaller fragments without spin. Its barriers differed from our DFT code's by a mean 0.004 eV (0.6% of their mean size), and by at most 0.03."], "outcome": "The top is a saddle that was converged on DFT's forces, with a negative curvature along its mode. DFT relaxations from its two sides gave the structures before and after it. Those could stop at 0.05 eV/Å, so either may be a shelf and no true minimum.", "top_above_the_reactants_eV": {"rev-vdW-DF2": 1.98, "r²SCAN+rVV10": 1.96, "optB88-vdW": 2.03, "RPBE": 2.25, "range": "0.29 eV, 14% of their mean size (0.07 eV without RPBE)"}, "reaction_energy_eV": {"rev-vdW-DF2": 0.66, "r²SCAN+rVV10": 0.48, "optB88-vdW": 0.74, "RPBE": 0.95, "range": "0.47 eV, 66% of their mean size (0.26 eV without RPBE)", "signs": "agree"}, "rates": {"about": "By transition-state theory, at kT/h over the highest in free energy of the top and the two sides, with no tunnelling, diffusion or count of equivalent paths. Where two fragments meet, a constant is per site, and is to be multiplied by both coverages. The adsorbate's atoms vibrate harmonically on a rigid slab, with imaginary modes and those under 50 cm⁻¹ raised to that, which understates the entropy of what is loosely bound.", "°C": [200, 300, 400], "forward": {"rev-vdW-DF2_zero_point_change_to_the_top_eV": -0.07, "rev-vdW-DF2_prefactor_over_the_top_at_300_°C_per_s": "2.4e+12", "log10_rate_constant_per_s": {"rev-vdW-DF2": [-8.1, -4.5, -1.9], "r²SCAN+rVV10": [-7.9, -4.3, -1.8], "optB88-vdW": [-8.6, -4.9, -2.3], "RPBE": [-10.9, -6.8, -3.9], "range": [3.0, 2.5, 2.1], "range_without_RPBE": [0.7, 0.6, 0.5]}}, "backward": {"rev-vdW-DF2_zero_point_change_to_the_top_eV": -0.02, "rev-vdW-DF2_prefactor_over_the_top_at_300_°C_per_s": "5.5e+12", "log10_rate_constant_per_s": {"rev-vdW-DF2": [-1.1, 1.3, 3.0], "r²SCAN+rVV10": [-2.9, -0.1, 1.8], "optB88-vdW": [-0.9, 1.5, 3.2], "RPBE": [-1.0, 1.4, 3.1], "range": [2.0, 1.6, 1.4], "range_without_RPBE": [2.0, 1.6, 1.4]}}}, "in_rev-vdW-DF2": {"apart": {"CHCO*": "C to 2 Ir; C to 1 Ir", "CHC*": "C to 3 Ir; C to 2 Ir", "O*": "O to 3 Ir"}, "along_the_path": {"before": {"eV_against_the_top_on_the_structures_mesh": -1.5, "parting_C3–O4_Å": 1.28, "bonded": "C to 2 Ir (×2); O to 1 Ir"}, "top": {"eV_against_the_top_on_the_structures_mesh": 0.0, "parting_C3–O4_Å": 2.0, "bonded": "C to 2 Ir (×2); O to 2 Ir"}, "after": {"eV_against_the_top_on_the_structures_mesh": -0.9, "parting_C3–O4_Å": 3.03, "bonded": "C to 2 Ir; C to 3 Ir; O to 3 Ir"}}, "at_the_top": {"bonds_to_the_slab_Å": {"C1–Ir(s)": [2.06, 2.19], "C3–Ir(s)": [1.9, 2.19], "O4–Ir(s)": [2.0, 2.1]}, "own_bonds_Å": {"C1–H2": 1.09, "C1–C3": 1.39}, "bader_charge_e": -0.94, "bader_charges_e": {"C1": -0.22, "H2": 0.13, "C3": -0.16, "O4": -0.7}, "work_function_eV": {"clean": 5.75, "with_it": 5.53}, "d_band_centre_of_the_bonded_atoms_when_clean_eV": -2.13, "largest_move_of_a_slab_atom_Å": 0.23, "wavenumbers_cm-1": "404i 238 282 303 348 496 525 559 743 974 1275 3111", "structure_Å": "C1 0.00 0.00 1.74; H2 -0.04 -0.61 2.65; C3 -0.42 1.30 1.50; O4 -2.41 1.26 1.64; Ir(s) 1.26 -0.02 0.11; Ir(s) -1.57 -0.03 0.22; Ir(s) -0.12 2.51 0.06; Ir(s) -2.93 2.41 0.09"}}, "run_times": ["a search for a fragment's poses with the learned potential PET-MAD (100 atoms): 321 s on 16 vCPUs (AMD EPYC).", "a search for a step's saddles with the learned potential PET-MAD (100 atoms): 917 s on 16 vCPUs (AMD EPYC).", "rev-vdW-DF2 search for a saddle and its ends in our DFT code, with the learned potential PET-MAD choosing the steps (100 atoms): 883 s on 16 vCPUs (AMD EPYC).", "rev-vdW-DF2 relaxation of a slab in our DFT code (96 atoms): 58 s on 16 vCPUs (AMD EPYC).", "rev-vdW-DF2 single point on a slab in our DFT code, with a search for lower electronic states, 3 runs (96 to 100 atoms): 30 to 457 s each on 16 vCPUs (AMD EPYC).", "r²SCAN+rVV10 single point on a slab in our DFT code, with a search for lower electronic states, 2 runs (96 to 100 atoms): 206 to 209 s each on 16 vCPUs (AMD EPYC).", "optB88-vdW single point on a slab in our DFT code, with a search for lower electronic states, 2 runs (96 to 100 atoms): 52 to 65 s each on 16 vCPUs (AMD EPYC).", "RPBE single point on a slab in our DFT code, with a search for lower electronic states, 2 runs (96 to 100 atoms): 39 to 61 s each on 16 vCPUs (AMD EPYC).", "rev-vdW-DF2 force constants of an adsorbate by finite differences in our DFT code (100 atoms): 503 s on 16 vCPUs (AMD EPYC)."]}